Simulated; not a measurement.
{"formula": "Ti4AgSi4", "space_group": "C2/m", "property": "optical response and colour of a metal", "method": {"name": "r²SCAN", "program": "dft", "known_error": "In our tests on 21 metals, its reflectance near 633 nm missed the measured one by 4 percentage points in the median, but by 19 to 28 in copper, TiN and AuAl₂, and in an earlier test by 38 in VN."}, "notes": ["The spectrum is that of independent particles, without local fields or spin–orbit coupling. The free electrons' damping isn't calculated, but taken as 0.1 eV. The transitions between bands are smeared by 0.1 eV, and their lifetimes, which would smooth peaks and dips, are left out.", "A reflectance is a flat surface's at normal incidence, and the colour is that of its mirror reflection in daylight. They and ε are means over polarisations. The film is free-standing and has that mean ε, and the sunlight is AM1.5G. The sphere is far smaller than the wavelength, and a value for a range is a mean over photon energy.", "The lowest plasmon is taken as the first energy at which ε₁ rises through zero with an ε₂ under 2, or under 5 if that zero is sharp. The strongest peak of energy loss can lie far higher. Over 8 eV ε₁ often grazes zero, so the plasmon can be many eV wide, and another zero could have counted. Its energy hasn't been tested against measurement."], "structure": {"cell": {"a": 9.29, "b": 3.723, "c": 8.54, "beta": 111.73}, "sites": [["Ti", "4i", 0.0987, 0, 0.3836], ["Ti", "4i", 0.2448, 0, 0.8329], ["Ag", "2a", 0, 0, 0], ["Si", "4i", 0.3743, 0, 0.3909], ["Si", "4i", 0.454, 0, 0.1618]], "relaxed_in": "r²SCAN", "starting_structure": "a guess, made by putting other elements into a known structure and scaling its cell"}, "values": {"unscreened_plasma_energy_of_free_electrons_eV": 2.66, "least_unscreened_plasma_energy_over_polarisations_eV": 2.47, "polarisation_of_plasmon_and_onset": "in the direction in which the crystal conducts best", "lowest_plasmon_eV": 17.8, "interband_onset_eV": null, "reflectance_percent": {"450 nm": 43, "550 nm": 49, "633 nm": 51, "650 nm": 51}, "permittivity_at_633_nm": {"ε1": 2.1, "ε2": 19}, "interband_ε2": {"0.5 eV": 44, "0.75 eV": 48, "1 eV": 39, "1.25 eV": 30, "1.5 eV": 24, "2 eV": 19, "3 eV": 12, "5 eV": 12}, "colour_CIELAB": {"L*": 75, "a*": 1, "b*": 6, "C*": 6}, "sunlight_absorbed_by_an_opaque_piece_percent": 46, "daylight_through_a_10_nm_film_percent": 27, "width_of_hyperbolic_range_eV": 0.0, "absorption_of_a_small_sphere_in_water_um2_per_um3": {"400 to 700 nm": 15, "700 to 1350 nm": 5.3}, "mean_interband_ε2_from_800_to_2500_nm": 37}, "ground_state": {"method": "r²SCAN", "program": "dft", "energy_above_hull_meV_per_atom": 125, "magnetic_order": "none"}, "notes_on_the_results": {"notes": ["The free electrons' plasma energy is 2.66 eV (2.9 at 3° from c, 2.6 nearly perpendicular to the bc plane and 2.5 along b). The plasmon is given for light polarised in the direction in which the crystal conducts best. That polarisation's ε₁ first rises through zero at 0.43 eV, but with an ε₂ of 45 that is too damped to count as a plasmon. The lowest zero that is sharp, or has little loss, is the plasmon at 17.80 eV.", "For light polarised in the direction in which the crystal conducts best, the ε₂ of the transitions between bands is already over 1 at 0.3 eV, the lowest energy that is looked at, so no onset is given. A clear window, in which it stays under 1 just above the plasmon, is looked for only where the plasmon lies under 5 eV.", "At 633 nm, depending on the polarisation, the reflectance runs from 50 to 52%, a contrast of 2 points.", "The absorption of a small sphere of it in water has no strong, clear peak between 0.5 and 5 eV, but rises to 39 μm² per μm³ by 5 eV. The sphere's plasmon needs ε₁ near −3.5 and a small ε₂.", "From 5.40 eV to 6.11 eV, ε₁ is negative for one polarisation and positive for another, and that is the widest of several such stretches. But to count as hyperbolic it has to be larger in size than ε₂ in both, and no such range is 0.05 eV wide. Within that stretch it comes nearest at 5.88 eV, where ε is −1.4 + 12i at 52° from c and 1.3 + 12i at 30° from a."]}, "run_times": {"this_property": ["r²SCAN single point with independent-particle optics (9 atoms, 480 k-points, 240-point k-mesh for the optics, 104 bands, k·p interpolation between the k-points): 1.9 min on 4 vCPUs (AMD EPYC)."]}}